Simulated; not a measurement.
{"subject": "Diffusion of one Ag adatom on Co(0001) under 1.5% of biaxial compression", "series": ["Adatoms on Co(0001) under 1.5% of biaxial compression, in which the adatom changes", "Ag adatoms on Co(0001), under strain, in which the biaxial strain changes"], "substrate": "The cell has Co₆₄ and one adatom, in 9.91 × 9.91 Å at 60°, and is 22.0 Å high. It was cut from the hcp crystal (a = 2.516 Å in RPBE, and r²SCAN+rVV10's c/a of 1.626), with close-packed rows along x, and its lowest 32 atoms are held. In RPBE the slab's moments of over 0.3 μB are all parallel. The clean slab was relaxed in each semilocal method, also from one random shake, which found nothing lower by over 0.02 eV. No other reconstruction was tried, whatever the real face does.", "method": {"RPBE": "Plane-wave PAW in the DFT code, with a cutoff of 420 eV (the middle of a smooth one), 3 × 3 k-points centred on Γ, Gaussian smearing of 0.15 eV extrapolated to zero, and a dipole correction. Spin is collinear, with a free moment. Each site and saddle is converged to 0.03 eV/Å on DFT's own forces, and each saddle's DFT curvature along its path is negative or nearly zero, unless a doubt says otherwise. Forces had an SCF tolerance of 1e-6 eV an atom, which is looser than the default. Each energy had the default, and the program's search for lower electronic states. In a magnetic slab that search keeps the order of the slab's moments.", "r²SCAN+rVV10": "Converged in the same way at its own lattice constant (-2.1%), with a cutoff of 510 eV. Its points began at RPBE's, and it had no search of its own for other sites or paths.", "search": "The learned potential PET-OMat-S v1.0.0, corrected to this case's 11 RPBE points, proposed the structures. From 6 unlike places it found 2 sites and traced 1 path between sites, and 4 exchanges with one surface atom, of which DFT followed the lowest if it came within about 0.6 eV of the hops. Every energy here is DFT's, but which sites a saddle joins, and the stability of each point in other directions, rest on that corrected potential. An exchange that DFT didn't follow can still end far below the adatom's lowest site.", "left_out": "The energies have no zero-point or thermal part, and no spin–orbit coupling. The cell is neutral, and the surface has no defects but those named."}, "known_errors": ["No measurement on a strained, capped, alloyed or partly covered metal was compared. Against 87 measured barriers on flat faces, mostly of metals, r²SCAN+rVV10's median error is 26% (0.08 eV), more often too high than too low, which misses our mark of 20%. Between cases that share an adatom or a substrate and differ by over 0.1 eV, it has the right order in 169 of 186 pairs, with a mean error of 47% of the mean difference. The measurements have errors too, and those of different laboratories sometimes differ severalfold. On the 67 that all three have, the median errors are 25% in r²SCAN+rVV10, 26% in PBEsol and 19% in RPBE.", "Against 26 measured adsorption energies of metal atoms, nearly all on metals, r²SCAN+rVV10's median error is 26% (0.53 eV; always guessing the measured median gives 15%), and it binds too strongly in 21. That misses our mark of 10%.", "A harder search from other starts, begun on another potential, was made for 24 random cases of this sort. It changed none of 31 barriers by over 0.03 eV, and 2 more had a value in only one of the searches. Rearranged structures are only met by chance, and it met one over 0.1 eV below the usual search's lowest in 1 of those cases. In one its lowest site was 1.6 eV (20%) higher.", "In 15 random cases on flat metals, two more layers with a finer k-mesh and more vacuum changed barriers by a mean of 0.01 eV (2% of their mean size) and at most 0.03 eV, and adsorption energies by a mean of 0.04 eV (1% or less of their mean size) and at most 0.14 eV. In 1 case the larger cell gave no barrier. In one more the two cells' lowest sites were unlike structures, 2.8 eV apart.", "In 11 random cases on flat metals, a wider cell changed barriers by a mean of 0.01 eV (3% of their mean size) and at most 0.07 eV, and adsorption energies by a mean of 0.04 eV (1% of their mean size) and at most 0.11 eV. In one more the two cells' lowest sites were unlike structures, 1.1 eV apart."], "meanings": "An adsorption energy is from the clean slab and the free atom, and is negative where the atom binds. A barrier for hopping is the highest saddle on the lowest route that was found from the adatom's lowest site to a copy of it, less that site's energy. A structure counts as rearranged, and not as a site, if an atom of the slab has left its place, or if the adatom lies over 2 Å below where it would touch the slab from above (by covalent radii).", "energies_eV": {"barrier for hopping, in the easiest direction": {"RPBE": 0.031, "r²SCAN+rVV10": 0.034}, "adsorption energy": {"RPBE": -1.944, "r²SCAN+rVV10": -2.825}}, "rates_per_second": {"about": "At 25, 100, 250 and 400 °C, for crossing one copy of that saddle from the site that its barrier counts from, by transition-state theory with no tunnelling or recrossing. Every method takes RPBE's prefactors, which treat the adatom alone, on a held slab, as a quantum harmonic oscillator. The prefactors haven't been checked against measurements, and an error of 0.1 eV in a barrier changes a rate 49-fold at 25 °C and 5.6-fold at 400 °C.", "hopping, in the easiest direction": {"prefactor": "9.3e11, 9.3e11, 9.3e11, 9.3e11 (from vibrations of 1.2, 1.3 and 3.7 THz at the site, and 1.7 and 3.7 THz across the saddle)", "RPBE": "2.8e11, 3.6e11, 4.7e11, 5.5e11", "r²SCAN+rVV10": "2.5e11, 3.2e11, 4.4e11, 5.2e11"}}, "routes_in_RPBE": {"barrier for hopping, in the easiest direction": "Routes of this height span the whole plane. On the corrected potential one of them has 2 moves, of 1.4 and 1.4 Å, and advances by (-2.5, 0.0) Å."}, "sites_and_saddles_in_RPBE": {"lowest site": {"place": "an hcp hollow (above an atom of the second layer)", "nearest_neighbours_A": "3 Co at 2.66", "height_over_the_clean_slab's_outermost_atom_A": 2.24, "most_displaced_atom_of_the_slab": "Co, by 0.01 Å", "adatom's_Bader_charge_e": 0.01, "adatom's_Hirshfeld_moment_muB_along_the_top_layer's": 0.01, "change_in_the_work_function_eV": -0.59, "atoms_around_the_adatom_A": "Ag 0.00 0.00 0.00; Co -1.25 -0.71 -2.23; Co 1.25 -0.71 -2.23; Co 0.00 1.45 -2.23; Co 0.00 -2.85 -2.22; Co -2.47 1.44 -2.22; Co 2.48 1.44 -2.22"}, "saddle of the hop": {"energy_over_the_lowest_site_eV": 0.031, "place": "a bridge", "nearest_neighbours_A": "2 Co at 2.60, 1 Co at 3.05, 1 Co at 3.07", "height_over_the_clean_slab's_outermost_atom_A": 2.25, "most_displaced_atom_of_the_slab": "Co, by 0.05 Å", "adatom's_Bader_charge_e": 0.01, "adatom's_Hirshfeld_moment_muB_along_the_top_layer's": 0.0, "change_in_the_work_function_eV": -0.59, "adatom's_rough_share_of_the_motion_along_the_path": 0.99, "atoms_around_the_adatom_A": "Ag 0.00 0.00 0.00; Co -0.64 1.08 -2.27; Co 0.62 -1.11 -2.27; Co 1.83 1.05 -2.21; Co -1.85 -1.07 -2.20; Co 0.61 3.21 -2.24; Co 3.09 -1.09 -2.24; Co -3.11 1.06 -2.24; Co -0.63 -3.24 -2.24"}, "other site 1": {"energy_over_the_lowest_site_eV": 0.004, "place": "an fcc hollow (above no atom of the second layer)", "nearest_neighbours_A": "1 Co at 2.64, 1 Co at 2.67, 1 Co at 2.69", "height_over_the_clean_slab's_outermost_atom_A": 2.24, "most_displaced_atom_of_the_slab": "Co, by 0.02 Å", "adatom's_Bader_charge_e": 0.01, "adatom's_Hirshfeld_moment_muB_along_the_top_layer's": 0.0, "change_in_the_work_function_eV": -0.58, "atoms_around_the_adatom_A": "Ag 0.00 0.00 0.00; Co 1.19 0.71 -2.25; Co -0.07 -1.46 -2.24; Co -1.31 0.71 -2.24; Co 2.41 -1.44 -2.23; Co -0.07 2.84 -2.23; Co -2.54 -1.44 -2.23"}}, "clean_surface": {"work_function_eV": {"RPBE": 4.82, "r²SCAN+rVV10": 5.18}, "top_layer's_d_band_centre_from_the_Fermi_level_eV": {"RPBE": {"Co": -1.39}}, "largest_Hirshfeld_moment_of_an_atom_muB": {"RPBE": 1.73, "r²SCAN+rVV10": 1.85}}, "free_atom": {"moment_muB": {"RPBE": 1.0, "r²SCAN+rVV10": 1.0}}, "run_times": ["r²SCAN+rVV10 relaxation of a bulk metal in the DFT code (2 atoms): 14 s on 8 vCPUs (AMD EPYC).", "r²SCAN+rVV10 relaxation of a clean slab (64 atoms): 323 s on 16 vCPUs (AMD EPYC).", "RPBE relaxation of a bulk metal in the DFT code (2 atoms): 13 s on 8 vCPUs (AMD EPYC).", "RPBE relaxation of a clean slab, 2 runs (64 atoms): 67 to 298 s each on 16 vCPUs (Intel Xeon).", "search for sites and paths on the learned potential PET-OMat-S v1.0.0 (65 atoms): 94 s on 8 vCPUs (AMD EPYC).", "RPBE single points that steer the search in the DFT code, 3 runs (65 atoms): 134 to 212 s each on 16 vCPUs (AMD EPYC 9755, Intel Xeon).", "search for sites and paths on the learned potential PET-OMat-S v1.0.0, corrected to the DFT points so far, 2 runs (65 atoms): 196 to 283 s each on 8 vCPUs (AMD EPYC, Intel Xeon).", "RPBE points that settle a minimum, and its search for lower states, in the DFT code, 2 runs (65 atoms): 274 to 337 s each on 16 vCPUs (Intel Xeon).", "RPBE points that settle a saddle, and its search for lower states, in the DFT code (65 atoms): 397 s on 16 vCPUs (Intel Xeon).", "RPBE single point of a clean slab, with the search for lower states, in the DFT code (64 atoms): 170 s on 16 vCPUs (AMD EPYC).", "RPBE states of a free atom in the DFT code (1 atoms): 10 s on 8 vCPUs (AMD EPYC).", "RPBE single points for the adatom's vibrations in the DFT code, 2 runs (65 atoms): 334 to 532 s each on 16 vCPUs (AMD EPYC 9755, Intel Xeon).", "r²SCAN+rVV10 single point of a clean slab, with the search for lower states, in the DFT code (64 atoms): 349 s on 16 vCPUs (AMD EPYC).", "r²SCAN+rVV10 states of a free atom in the DFT code (1 atoms): 31 s on 8 vCPUs (AMD EPYC).", "r²SCAN+rVV10 points that settle a minimum, and its search for lower states, in the DFT code, 2 runs (65 atoms): 493 to 574 s each on 16 vCPUs (AMD EPYC, Intel Xeon).", "r²SCAN+rVV10 points that settle a saddle, and its search for lower states, in the DFT code (65 atoms): 640 s on 16 vCPUs (AMD EPYC)."]}